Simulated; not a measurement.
{"material": "amorphous Na₂Si₂O₅", "defect": "Fe in place of Si", "method": "These results are calculated by density functional theory, in the hybrid HSE06 unless a key names another functional. The film is modelled by 6 periodic cells, with no surface, which were chosen from 8 for a low energy, a wide gap and few dangling bonds. First the learned potential PET-MAD-S 1.6 quenched them from the melt at about 70 K/ps, with springs to keep hot anions from pairing. r²SCAN then aged each by keeping whichever of over 100 local disturbances lowered it, and r²SCAN+rVV10 relaxed it to zero stress. Plain r²SCAN then relaxed its atoms once more. Each site is a random Si atom of a cell. The film only relaxes about the defect, and isn't melted or annealed with it, so an impurity that was there during growth may be bonded otherwise. Our plane-wave PAW DFT code relaxed each charge at fixed volume and spin, first in r²SCAN (500 eV) from distorted starts and from the neighbouring charges' structures, and then in HSE06 (450 eV) from the best of those, at the k-point (¼, ¼, ¼), with Γ too for the band edges. Spin–orbit coupling and zero-point motion are left out. Charged cells have Kumagai and Oba's correction, and vertical levels that of Gake et al., both in our own code, with the film's dielectric constants from perturbation theory in r²SCAN, at Γ in one to three of its cells.", "known_error": "In our tests, mostly on vacancies, H and main-group guests in oxides and nitrides, a site's thermodynamic level in HSE06 moved by 0.05 eV in VASP at the same structures (root mean square), by 0.2 in a cell four times as large, and by 0.2 with 60% more starts, which moved a mean of six sites by 0.1. Most hardly moved, and a few by 1 eV or more. Those starts moved HSE06's vertical levels by 0.4 eV, and formation energies in both HSE06 and r²SCAN by 0.2, apart from two sites in Si₃N₄. Where we compared them, HSE06's gaps of such cells lay from about 1.5 eV under measured ones (SiO₂ and AlN) to about 1 over (Nb₂O₅), so whether a level near an edge is in a real film's gap isn't settled.", "check_against_measurements": "In HSE06, eleven vertical levels in amorphous oxides were 0.9 eV from measured absorption, photoemission and detrapping energies (root mean square), which misses our bar of 0.6, though an absorption also has the attraction that these leave out. The error in a change was 1.2 eV, against 2.1 for predicting none. HSE06's thermodynamic levels in two silicate glasses failed against redox potentials in melts: under 80% of pairs were in order, and changes were worse than predicting none. A melt compensates each charge and these cells don't, and the errors follow the defect's charge, by about 1 eV for each unit.", "warnings": ["Some of these results are doubtful; see the notes after them."], "definitions": "A level is the Fermi level at which two relaxed charges are equal in energy, whatever barrier lies between them. A vertical level keeps the atoms of its first charge, and has no attraction between electron and hole. Each method's edges are its own highest filled and lowest empty levels of the same cell with nothing added. They can be tail states, and they and the film's own traps can lie on the miscoordinated atoms that a fast quench leaves. U is the level at which a charge gains an electron less that at which it loses one. It is given only at sites where every carrier is on or beside the defect, and the spin on the Fe changes in both steps with no bond between anions made or broken, so its mean needn't be the difference of the mean levels. A carrier counts as spread if under about half of it lies in a sphere of 15 atoms' volume. So small a cell can't hold a shallow, hydrogen-like state. A state with no unpaired electron is spin-restricted. Each method has its own state of each charge, which is the lowest that it found, except that one with a spread carrier has to be 0.7 eV lower to count, and one with a carrier trapped elsewhere 0.5 eV. Charges that weren't tried can be lower, as the film itself can trap further carriers. A bond is any contact within 0.45 Å of the covalent radii's sum that no third atom bridges at over 80°. Formation energies have the Fermi level at the method's own valence edge, and exchange atoms with bcc Fe and Si. They leave out what the glass itself gained, where undoing the defect shows a gain. If the Fe held all the change, its formal valence would be the charge plus 4. An atom's spin or share is that in its Voronoi cell.", "charges_tried": ["+1", "0", "−1", "−2"], "charges_left_out_as_too_large_for_the_cell": ["−3"], "site": "4 of 6", "place_angstrom": [1.83, 3.43, 10.12], "bonds_of_the_Si_that_was_there_in_r2scan": "O at 1.57, O at 1.60, O at 1.66, O at 1.70 Å", "the_host_cells_atoms_by_number_of_bonds_in_r2scan": {"Na": {"3": 2, "4": 4, "5": 11, "6": 4, "7": 3}, "O": {"2": 6, "3": 26, "4": 25, "5": 3}, "Si": {"4": 23, "5": 1}}, "structure_before_relaxing_made_from_the_r2scan_host": {"lattice_angstrom": [[11.979, -0.107, 0.102], [-0.11, 11.663, -0.756], [0.1, -0.754, 10.701]], "positions_angstrom": {"Na1": [10.06, 8.78, 4.88], "Na2": [3.01, 3.9, 7.26], "Na3": [8.87, 1.45, 6.38], "Na4": [2.79, -0.72, 6.94], "Na5": [0.81, 0.96, 9.03], "Na6": [0.35, 2.75, 1.32], "Na7": [8.26, 4.17, 7.59], "Na8": [4.36, 3.99, 1.01], "Na9": [5.95, 9.19, 5.97], "Na10": [5.93, 3.46, 3.63], "Na11": [4.58, 9.47, 8.42], "Na12": [6.23, 9.68, 1.9], "Na13": [5.85, 2.31, 6.67], "Na14": [-0.14, 7.69, 1.16], "Na15": [5.5, 5.45, 6.14], "Na16": [10.51, 7.25, 8.48], "Na17": [10.69, 4.93, 2.88], "Na18": [8.75, 2.42, 1.41], "Na19": [1.35, 10.47, -0.29], "Na20": [11.74, 0.45, 2.73], "Na21": [11.02, 4.67, 9.72], "Na22": [2.39, 4.93, 2.98], "Na23": [3.9, 8.23, 4.08], "Na24": [8.61, 9.91, 6.82], "O25": [7.21, 0.75, 10.57], "O26": [9.81, 11.14, 5.2], "O27": [2.82, 2.3, 9.33], "O28": [6.65, 10.34, 8.09], "O29": [8.81, 7.08, 3.24], "O30": [7.63, 1.98, 8.19], "O31": [7.61, 3.11, 5.49], "O32": [0.32, 2.95, 9.92], "O33": [3.77, 0.68, 5.04], "O34": [5.17, 1.22, 8.88], "O35": [2.49, 10.08, 3.59], "O36": [5.2, 4.11, 7.92], "O37": [1.27, 9.04, 7.24], "O38": [7.43, 10.7, -0.05], "O39": [3.94, -0.12, 2.51], "O40": [5.6, 7.64, 9.91], "O41": [11.76, 10.46, 8.97], "O42": [-0.06, 2.94, 3.5], "O43": [8.32, 3.89, 3.02], "O44": [3.04, -0.36, 9.18], "O45": [4.33, 3.3, 5.3], "O46": [4.82, 5.25, 2.79], "O47": [2.55, 6.84, 7.8], "O48": [1.67, 0.9, 1.46], "O49": [9.1, 10.98, 8.84], "O50": [0.27, 8.79, 4.18], "O51": [10.59, 8.97, 7.1], "O52": [7.96, 8.37, 5.36], "O53": [8.16, 7.83, 9.18], "O54": [2.13, 4.8, 9.23], "O55": [4.75, 5.17, 10.37], "O56": [0.64, 6.38, 3.09], "O57": [6.32, 3.17, 10.19], "O58": [0.54, 9.81, 1.71], "O59": [1.88, 2.41, 5.31], "O60": [11.37, 6.59, 5.56], "O61": [3.71, 8.85, 6.36], "O62": [6.17, 7.38, 3.71], "O63": [8.19, 8.51, 1.17], "O64": [10.05, 9.18, 10.45], "O65": [0.26, 4.26, 5.9], "O66": [2.0, 7.21, 5.28], "O67": [9.77, 6.29, 0.89], "O68": [10.52, 0.94, 0.97], "O69": [7.03, 6.24, 1.5], "O70": [6.13, 7.31, 7.34], "O71": [2.17, 4.29, 0.93], "O72": [7.05, 5.53, 9.14], "O73": [5.1, 10.18, 3.71], "O74": [2.99, 7.13, 10.35], "O75": [0.46, 6.87, 9.61], "O76": [10.3, 5.19, 7.61], "O77": [9.89, 4.49, 5.06], "O78": [3.38, 2.36, 3.03], "O79": [4.04, 1.73, 0.57], "O80": [4.74, 7.66, 1.61], "O81": [12.28, -0.51, 7.29], "O82": [11.4, 1.66, 6.0], "O83": [7.55, 5.63, 5.01], "O84": [12.2, 11.25, 3.94], "Si85": [6.73, 7.11, 8.76], "Si86": [8.43, 9.39, -0.15], "Si87": [4.41, 7.48, 0.02], "Si88": [3.35, 2.24, 4.68], "Si89": [1.92, 6.42, 9.26], "Si90": [0.32, 2.86, 5.03], "Si91": [3.16, 1.19, 1.85], "Si92": [3.84, 11.02, 3.31], "Si93": [6.64, 1.77, 9.39], "Si94": [8.52, 6.92, 1.62], "Si95": [10.92, 5.12, 6.16], "Si96": [8.35, 4.19, 4.58], "Si97": [3.75, 0.97, 9.65], "Si98": [0.58, 7.19, 4.44], "Si99": [5.8, 4.47, 9.32], "Si100": [2.41, 8.01, 6.68], "Si101": [11.39, 0.02, 5.98], "Si102": [7.5, 10.91, 9.28], "Si103": [10.37, 10.7, 9.85], "Si104": [5.69, 6.5, 2.39], "Si105": [7.66, 7.16, 4.43], "Si106": [11.87, 9.79, 7.44], "Si107": [0.89, 9.98, 3.22], "Fe108": [1.83, 3.43, 10.12]}}, "gap_in_hse06_ev": 5.27, "gap_in_r2scan_ev": 4.22, "levels": [{"charges": "+1/0", "above_valence_edge_in_hse06_ev": 0.68, "below_conduction_edge_in_hse06_ev": 4.58, "above_valence_edge_in_r2scan_ev": 0.42}, {"charges": "0/−1", "above_valence_edge_in_hse06_ev": 2.63, "below_conduction_edge_in_hse06_ev": 2.63, "above_valence_edge_in_r2scan_ev": 2.28}, {"charges": "−1/−2", "above_valence_edge_in_hse06_ev": 4.96, "below_conduction_edge_in_hse06_ev": 0.31, "above_valence_edge_in_r2scan_ev": 4.17}], "vertical_levels": [{"from_charge": "+1", "to_charge": "0", "above_valence_edge_in_hse06_ev": 2.38, "below_conduction_edge_in_hse06_ev": 2.89}, {"from_charge": "0", "to_charge": "+1", "above_valence_edge_in_hse06_ev": -0.56, "below_conduction_edge_in_hse06_ev": 5.83, "notes_on_hse06": ["Here it lies within the valence band."]}, {"from_charge": "0", "to_charge": "−1", "above_valence_edge_in_hse06_ev": 4.18, "below_conduction_edge_in_hse06_ev": 1.09}, {"from_charge": "−1", "to_charge": "0", "above_valence_edge_in_hse06_ev": 1.25, "below_conduction_edge_in_hse06_ev": 4.01}, {"from_charge": "−2", "to_charge": "−1", "above_valence_edge_in_hse06_ev": 2.91, "below_conduction_edge_in_hse06_ev": 2.35}], "u_by_charge_in_hse06_ev": {"0": 1.95, "−1": 2.33}, "states_in_hse06": [{"charge": "+1", "unpaired_electrons": 3, "carriers": "on or beside the defect", "lowest_of_the_charges_tried_at_fermi_levels": "below 0.68 eV", "formation_energy_in_r2scan_ev": 5.02, "correction_included_in_hse06_ev": 0.36, "bonds_of_the_added_Fe": "O at 1.60, O at 1.63, O at 1.75, O at 1.77 Å", "atoms_with_most_spin": [{"atom": "Fe108", "spin": 2.47}, {"atom": "O71", "spin": 0.2, "from_the_added_atom_angstrom": 1.6, "bonds": "Fe at 1.60, Na at 2.34, Na at 2.34, Na at 2.58 Å"}, {"atom": "O54", "spin": 0.1, "from_the_added_atom_angstrom": 1.8, "bonds": "Si at 1.64, Fe at 1.75, Na at 2.52 Å"}, {"atom": "O27", "spin": 0.1, "from_the_added_atom_angstrom": 1.8, "bonds": "Si at 1.67, Fe at 1.77, Na at 2.33 Å"}], "other_minima": [{"uncorrected_energy_over_this_in_hse06_ev": 0.54, "unpaired_electrons": 1}], "unpaired_electrons_tried_in_either_method": [1, 3], "starts": {"HSE06": 6, "r²SCAN": 12}, "largest_force_ev_per_angstrom": 0.016, "relaxed_positions_of_atoms_that_moved_over_0.15_angstrom": {"Na2": [2.83, 4.27, 7.0], "Na5": [1.01, 0.62, 9.47], "Na8": [4.52, 3.87, 0.95], "Na12": [7.17, 9.78, 3.12], "Na13": [5.69, 2.37, 6.63], "Na19": [1.38, 10.3, -0.27], "Na20": [11.78, 0.27, 2.66], "Na21": [11.11, 4.85, 9.78], "Na22": [2.6, 4.94, 3.08], "O27": [2.83, 2.07, 9.37], "O31": [7.45, 3.16, 5.44], "O36": [4.99, 4.15, 7.86], "O41": [11.72, 10.29, 8.98], "O44": [3.17, -0.54, 9.22], "O45": [4.15, 3.42, 5.18], "O46": [4.91, 5.13, 2.67], "O48": [1.67, 0.91, 1.26], "O52": [7.88, 8.55, 5.1], "O53": [8.13, 7.79, 9.33], "O54": [1.86, 4.95, 9.22], "O59": [1.79, 2.26, 5.26], "O60": [11.37, 6.47, 5.44], "O63": [8.19, 8.59, 1.3], "O70": [6.26, 7.41, 7.33], "O75": [0.45, 7.15, 9.67], "O76": [10.44, 5.25, 7.69], "O77": [9.86, 4.32, 5.29], "O81": [12.13, -0.49, 7.35], "O83": [7.7, 5.71, 5.13], "Si89": [1.86, 6.59, 9.29], "Si97": [3.86, 0.79, 9.68]}}, {"charge": "0", "unpaired_electrons": 4, "carriers": "on or beside the defect", "lowest_of_the_charges_tried_at_fermi_levels": "above 0.68 eV and below 2.63 eV", "formation_energy_in_r2scan_ev": 5.45, "bonds_of_the_added_Fe": "O at 1.67, O at 1.69, O at 1.84, O at 1.92 Å", "atoms_with_most_spin": [{"atom": "Fe108", "spin": 3.38}, {"atom": "O71", "spin": 0.19, "from_the_added_atom_angstrom": 1.7, "bonds": "Fe at 1.67, Na at 2.20, Na at 2.30, Na at 2.35 Å"}, {"atom": "O54", "spin": 0.14, "from_the_added_atom_angstrom": 1.8, "bonds": "Si at 1.61, Fe at 1.84, Na at 2.34 Å"}, {"atom": "O27", "spin": 0.13, "from_the_added_atom_angstrom": 1.9, "bonds": "Si at 1.64, Fe at 1.92, Na at 2.35, Na at 2.53 Å"}], "unpaired_electrons_tried_in_either_method": [0, 2, 4], "starts": {"HSE06": 1, "r²SCAN": 16}, "largest_force_ev_per_angstrom": 0.015, "relaxed_positions_of_atoms_that_moved_over_0.15_angstrom": {"Na5": [0.9, 0.86, 9.28], "Na12": [6.16, 9.73, 1.77], "O27": [2.85, 2.17, 9.22], "O32": [0.16, 2.96, 10.12], "O37": [1.26, 9.16, 7.1], "O44": [3.15, -0.47, 9.2], "O47": [2.66, 7.15, 7.88], "O54": [2.02, 4.98, 9.04], "O61": [3.72, 8.97, 6.23], "O71": [2.07, 4.2, 1.02], "O75": [0.49, 7.1, 9.6], "O81": [12.2, -0.4, 7.36], "Si89": [1.93, 6.58, 9.22]}}, {"charge": "−1", "unpaired_electrons": 5, "carriers": "on or beside the defect", "lowest_of_the_charges_tried_at_fermi_levels": "above 2.63 eV and below 4.96 eV", "formation_energy_in_r2scan_ev": 7.73, "correction_included_in_hse06_ev": 0.24, "bonds_of_the_added_Fe": "O at 1.76, O at 1.82, O at 1.91, O at 2.02 Å", "atoms_with_most_spin": [{"atom": "Fe108", "spin": 4.08}, {"atom": "O71", "spin": 0.36, "from_the_added_atom_angstrom": 1.8, "bonds": "Fe at 1.76, Na at 2.12, Na at 2.17, Na at 2.32 Å"}, {"atom": "O32", "spin": 0.31, "from_the_added_atom_angstrom": 1.8, "bonds": "Fe at 1.82, Na at 2.17, Na at 2.18, Na at 2.28 Å"}, {"atom": "O54", "spin": 0.12, "from_the_added_atom_angstrom": 1.9, "bonds": "Si at 1.59, Fe at 1.91, Na at 2.26 Å"}], "unpaired_electrons_tried_in_either_method": [1, 3, 5], "starts": {"HSE06": 1, "r²SCAN": 24}, "largest_force_ev_per_angstrom": 0.011, "relaxed_positions_of_atoms_that_moved_over_0.15_angstrom": {"Na2": [3.04, 3.66, 7.42], "Na4": [2.84, -0.6, 7.11], "Na5": [0.36, 1.25, 8.84], "Na11": [4.65, 9.3, 8.4], "Na17": [10.83, 4.88, 2.78], "Na18": [8.86, 2.52, 1.3], "O27": [2.62, 1.91, 9.16], "O32": [-0.09, 2.96, 10.11], "O37": [1.27, 9.15, 7.13], "O44": [3.24, -0.69, 9.39], "O47": [2.68, 7.12, 7.86], "O48": [1.71, 0.83, 1.6], "O54": [2.07, 4.92, 9.03], "O61": [3.73, 8.97, 6.25], "O71": [2.12, 4.2, 1.1], "O75": [0.49, 7.02, 9.54], "O77": [9.89, 4.6, 4.96], "Si97": [3.69, 0.8, 9.68], "Fe108": [1.67, 3.42, 10.13]}}, {"charge": "−2", "unpaired_electrons": 4, "carriers": "on or beside the defect", "lowest_of_the_charges_tried_at_fermi_levels": "above 4.96 eV", "formation_energy_in_r2scan_ev": 11.9, "correction_included_in_hse06_ev": 1.01, "bonds_of_the_added_Fe": "O at 1.80, O at 1.86, O at 1.94, Na at 3.41 Å", "atoms_with_most_spin": [{"atom": "Fe108", "spin": 3.57}, {"atom": "O71", "spin": 0.23, "from_the_added_atom_angstrom": 1.8, "bonds": "Fe at 1.80, Na at 2.15, Na at 2.19, Na at 2.23, Na at 2.57 Å"}, {"atom": "O32", "spin": 0.16, "from_the_added_atom_angstrom": 1.9, "bonds": "Fe at 1.86, Na at 2.20, Na at 2.33, Na at 2.41, Na at 2.48 Å"}], "unpaired_electrons_tried_in_either_method": [0, 2, 4], "starts": {"HSE06": 1, "r²SCAN": 24}, "largest_force_ev_per_angstrom": 0.025, "relaxed_positions_of_atoms_that_moved_over_0.15_angstrom": {"Na2": [2.9, 3.5, 7.82], "Na4": [2.8, -0.46, 7.32], "Na5": [0.34, 1.44, 8.97], "Na6": [0.41, 2.47, 1.25], "Na7": [7.98, 4.32, 7.27], "Na8": [3.71, 4.11, 0.76], "Na9": [6.0, 9.32, 5.84], "Na10": [5.92, 3.38, 3.22], "Na11": [4.82, 9.23, 8.34], "Na12": [6.04, 9.94, 1.67], "Na14": [-0.21, 7.77, 0.98], "Na15": [5.26, 5.41, 6.09], "Na17": [11.4, 4.71, 2.61], "Na18": [9.24, 2.73, 1.07], "Na19": [1.5, 10.38, -0.31], "Na21": [9.92, 4.46, 9.65], "O27": [2.61, 1.5, 8.93], "O28": [6.81, 10.38, 7.95], "O31": [7.83, 3.03, 5.4], "O32": [-0.75, 2.98, 10.32], "O37": [1.35, 9.22, 7.16], "O39": [4.13, -0.05, 2.55], "O42": [-0.02, 2.76, 3.55], "O43": [8.22, 3.83, 2.87], "O44": [3.48, -0.92, 9.65], "O45": [4.48, 3.28, 5.19], "O46": [4.74, 5.2, 2.61], "O47": [2.79, 7.17, 7.91], "O48": [1.72, 0.69, 1.63], "O54": [1.82, 5.08, 9.13], "O56": [0.81, 6.46, 3.2], "O58": [0.41, 9.79, 1.81], "O59": [1.95, 2.53, 5.39], "O61": [3.79, 9.03, 6.24], "O62": [6.09, 7.24, 3.75], "O63": [8.0, 8.63, 1.2], "O66": [2.07, 7.25, 5.41], "O67": [9.64, 6.59, 0.73], "O68": [10.53, 0.8, 1.1], "O71": [1.59, 4.36, 1.19], "O75": [0.58, 7.45, 9.5], "O76": [10.09, 5.16, 7.41], "O77": [9.95, 4.61, 4.76], "O79": [3.92, 1.84, 0.59], "O81": [12.2, -0.43, 7.42], "O84": [12.31, 11.25, 4.06], "Si89": [1.92, 6.67, 9.23], "Si94": [8.43, 7.05, 1.6], "Si95": [10.84, 5.13, 6.02], "Si96": [8.4, 4.14, 4.41], "Si97": [3.73, 0.64, 9.69], "Si100": [2.53, 8.19, 6.69], "Fe108": [0.8, 4.0, 10.38]}}], "notes_on_the_results": {"warnings": ["HSE06 often shares a hole between two O in silica, as at five of our six sites of Al there, where spin resonance finds it on one."]}}